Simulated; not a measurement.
{"formula": "La2Ni3Zn2", "space_group": "C2/m", "property": "orbital make-up of the electronic states", "method": {"name": "r²SCAN, with Löwdin's projections of the states", "program": "our DFT code", "known_error": "In our tests on 61 crystals, our DFT code and VASP agreed within 0.05 eV on a centre and 1 point on a share nine times in ten, but another choice of orbitals often changes a share by 10 to 60% of itself, and typically moves a centre by 0.1 eV, or by 0.3 for an early metal's d and 0.7 for a metal's p."}, "notes": ["Our DFT code projects the states on free atoms' orbitals, made orthogonal by Löwdin's method, and our own script averages over energy, so counts and shares are approximate.", "A shell's centre is the mean energy of the middle 80% of its filled states, over all its element's atoms, and its marks are the means around their 10% and 90% points. Its count includes its share of the bonds, so a formally empty shell has one too.", "In our tests against measurement (in arXiv:1505.05245 and arXiv:2007.11150), r²SCAN put the d states of Zn and Cd 1.6 to 3.2 eV too high.", "Energies are from the Fermi level, and states are counted down to −12 eV, or −17 for La 5d and Zn 3d. A shell may have gaps between its marks, so its centre is a mean and needn't be a level. Weight in a distant band can pull a mark far out, and the centre too.", "Densities of states are of both spins, and are converged to about 5%, except beside narrow peaks and in dips. Those at the Fermi level are averaged over about 0.1 eV, so beside a steep edge they take in its tail.", "The rest of the states lies in shells that aren't named, such as most elements' outer s, or in no orbital, as between the atoms. Most metals' empty p shells aren't projected on, so their neighbours' counts and shares take in part of that weight.", "The d shell of La is wide enough to take in part of the neighbours' states, so its weight in the filled states and at the Fermi level can be too high.", "The f shell of La is empty in the free atom, so its count is mixed in from other states, and its weight in the filled states and at the Fermi level depends much on the projection."], "values": {"filled_shells": {"La 5d": {"electrons_per_atom": 2.6, "centre_eV": -2.3, "lower_mark_eV": -5.0, "upper_mark_eV": -0.4}, "La 4f": {"electrons_per_atom": 0.2, "centre_eV": -1.61, "lower_mark_eV": -3.2, "upper_mark_eV": -0.3}, "Ni 3d": {"electrons_per_atom": 8.9, "centre_eV": -1.76, "lower_mark_eV": -2.7, "upper_mark_eV": -0.8}, "Zn 3d": {"electrons_per_atom": 9.9, "centre_eV": -7.42, "lower_mark_eV": -7.8, "upper_mark_eV": -7.1}}, "states_at_the_fermi_level_per_eV_per_atom": 0.59, "mean_states_per_eV_per_atom_in_ranges_from_the_fermi_level": {"−1.5 to 0 eV": 1.13, "−0.3 to 0 eV": 0.62, "0 to 0.3 eV": 0.63, "0 to 1.5 eV": 0.68}, "shares_at_the_fermi_level_percent": {"La 5d": 34, "Ni 3d": 33, "La 4f": 4, "the rest": 28}, "states_at_the_fermi_level_per_eV_per_atom_of_its_element": {"La 5d": 0.71, "La 4f": 0.085, "Ni 3d": 0.46, "Zn 3d": 0.008}}, "structure": {"cell": {"a": 10.061, "b": 4.24, "c": 6.426, "beta": 111.34}, "sites": [["La", "4i", 0.3952, 0, 0.6765], ["Ni", "2a", 0, 0, 0], ["Ni", "4i", 0.0966, 0, 0.6913], ["Zn", "4i", 0.2659, 0, 0.1122]], "relaxed_in": "r²SCAN", "starting_structure": "a calculated one from the Alexandria database"}, "ground_state": {"method": "r²SCAN", "program": "our DFT code", "energy_above_hull_meV_per_atom": 73, "magnetic_order": "none"}, "notes_on_the_results": {"notes": ["Within 1.5 eV of the Fermi level the density of states, per eV and atom and averaged over about 0.1 eV, is highest (2.07) at −1.05 eV. It stays above half of that from −2.73 to −0.83 eV, which reaches beyond those 1.5 eV. Within 1.5 eV of the Fermi level it is lowest (0.58) at +0.80 eV."]}, "run_times": {"this_property": ["Our DFT code, r²SCAN single point with density of states (7 atoms, 486 k-points, 3,179-point k-mesh for the density of states): 68 s on 16 vCPUs (Intel Xeon)."]}}